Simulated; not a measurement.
{"formula": "Na3B3O4(OH)4", "space_group": "Cc", "property": "effective masses", "method": {"name": "r²SCAN without spin–orbit coupling or phonons, as the bare bands' conductivity masses, averaged over each edge's carriers at 300 K", "program": "The DFT code and BoltzTraP2 26.3.1", "known_error": "We have no test on bands as narrow as its holes', whose masses depend strongly on the functional, and whose real carriers often hop as small polarons, while in our tests the electrons' masses of 12 semiconductors were 8% off HSE06's."}, "notes": ["A carrier's mass is the harmonic mean over directions.", "The distance to the next band is the least at one k-point, among the states within 0.1 eV of the edge.", "Coordinates of k are in the reciprocal axes of the conventional cell.", "The remaining notes are on the crystal's structure and ground state.", "The gap in r²SCAN is typically 20 to 30% too narrow, by our tests."], "structure": {"cell": {"a": 12.804, "b": 7.696, "c": 6.932, "beta": 98.44}, "sites": [["Na", "4a", 0, 0.0122, 0], ["Na", "4a", 0.09, 0.4079, 0.4232], ["Na", "4a", 0.3447, 0.0905, 0.5342], ["H", "4a", 0.0459, 0.2728, 0.8571], ["H", "4a", 0.1473, 0.0405, 0.3159], ["H", "4a", 0.206, 0.2256, 0.8372], ["H", "4a", 0.3812, 0.2492, 0.8915], ["B", "4a", 0.1977, 0.2181, 0.1355], ["B", "4a", 0.2868, 0.4874, 0.6909], ["B", "4a", 0.3973, 0.2387, 0.1906], ["O", "4a", 0.1187, 0.1465, 0.2502], ["O", "4a", 0.1616, 0.1682, 0.9273], ["O", "4a", 0.1956, 0.4109, 0.1528], ["O", "4a", 0.2811, 0.3139, 0.7], ["O", "4a", 0.3003, 0.1469, 0.2062], ["O", "4a", 0.3846, 0.4294, 0.2186], ["O", "4a", 0.4352, 0.2119, 1.0004], ["O", "4a", 0.4769, 0.1684, 0.3455]], "relaxed_in": "r²SCAN", "starting_structure": "a measured one from the Crystallography Open Database"}, "values": {"electron_mass_mₑ": 0.56, "electron_masses_by_direction_mₑ": {"along c": 0.49, "along b": 0.59, "normal to the bc plane": 0.6}, "electron_density_of_states_mass_mₑ": 0.55, "effective_density_of_conduction_states_at_300_K_per_cm3": 1e+19, "conduction_bottom_at": "Γ", "distance_to_the_next_conduction_band_eV": 2.12, "hole_mass_mₑ": 14, "hole_masses_by_direction_mₑ": {"at 10° from [101]": 8.8, "along b": 15, "at 24° from [10−1]": 26}, "hole_density_of_states_mass_mₑ": 16, "effective_density_of_valence_states_at_300_K_per_cm3": 1.5e+21, "valence_top_at": "near k = (0, 0.39, 0)", "distance_to_the_next_valence_band_eV": 0.0}, "ground_state": {"method": "r²SCAN", "program": "dft", "energy_above_hull_meV_per_atom": 1, "magnetic_order": "none"}, "run_times": {"this_property": ["r²SCAN single point with band energies, 5 runs (36 atoms, 30 k-points): from 16 s (bands at 53 k-points) to 60 s (bands at 320 k-points) on 16 vCPUs (AMD EPYC), summing to 3.6 min.", "BoltzTraP2, band interpolation and Boltzmann transport (36 atoms, 8 bands, 453 irreducible k-points): 9 s on 4 vCPUs (Intel Xeon).", "Together these used 58 vCPU-minutes."]}}